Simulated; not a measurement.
{"material": "amorphous Ba₀.₇Sc₀.₃O₁.₁₅ on GaN", "family": "amorphous insulators on GaN and silicon carbide", "design": {"channel": "GaN", "host": "Ba", "guest": "Sc", "share": 0.3, "nitrogen": 0}, "what": "one cell of amorphous Ba₀.₇Sc₀.₃O₁.₁₅", "formula": "Ba32Sc14O53", "method": "Quenched from the melt with the learned potential PET-MAD, which also gave the vibrations, and relaxed with its cell in r²SCAN (our DFT code). The gap with vibrations is from one snapshot, so its difference from the gap at rest is noisy. A gap is at Γ. It passes over one filled level for every 20 anions, and up to as many empty ones that are spread over fewer than ten atoms. Our DFT code is version 0.2.0, and VASP is version 6.6.1, in our patched build r10. PET-MAD gives forces in two ways, as the gradient of its energy and by a quicker direct prediction, which needn't agree with it. This cell was quenched with the gradient, and the glasses in the method's own check against measurements with the direct forces. The optical permittivity is from r²SCAN in VASP.", "check_against_measurements": {"summary": "Barriers for holes were compared with 18 photoemission values from three groups, mostly of simple oxides on GaN. A change of insulator within one group's values was 0.63 eV off, against 1.03 eV for predicting no change, but among the metal oxides alone it was hardly better than predicting no change. Barriers for electrons failed the same check (1.6 eV off, no better than no change), and oxynitrides, the interface's own dipole and the other properties are unchecked.", "properties": {"barrier for holes": {"bar": "missed, with an error in a change of 0.63 eV, where 0.5 was allowed and predicting no change gives 1.03", "least_change_taken_as_resolved": "0.65 eV"}}, "failed": {"barrier for electrons": "an error in a change of 1.63 eV, against a bar of 0.50 and 1.60 for predicting no change"}}, "known_limit": "Against 12 measured cases on GaN and SiC, ten of this method's conduction edges were within about 0.8 eV, as often high as low. MgO's was about 3 eV too low, and that of an oxide of Al and Ti 1.5 eV too high. So a change in the barrier for electrons between insulators was no better than predicting none.", "caveats": ["By our own rule, a cell is partly crystallised if its cations' strongest Bragg peak is over half a perfect crystal's. Glassy ones have 0.15 to 0.4 of it, and some lie between.", "The hybrid's gaps of these glasses can miss those of real films by about 2 eV either way. Silica's is 9.9 eV against a measured 8.9 (Afanas'ev and Stesmans, 2000), and MgO's barriers on GaN are 2.3 eV for holes and 0.1 for electrons, against a measured 1.2 and 2.8 (Supardan and colleagues, 2019)."], "quench_ps": 14.1, "partly_crystallised": false, "density_g_cm3": 4.686, "optical_permittivity_zz": 3.481, "gap_ev": {"r2scan": 2.695, "hse06": 3.571, "dielectric_dependent_pbe0": 4.585, "dielectric_dependent_pbe0_with_vibrations": 4.29}, "cations": {"Ba": {"anions_around": 5.344, "median_bond_angstrom": 2.707}, "Sc": {"anions_around": 4.286, "median_bond_angstrom": 2.002}}, "largest_force_left_ev_angstrom": 0.04, "structure_from_learned_potential": {"lattice_angstrom": [[12.817, 0.0, 0.0], [0.0, 12.817, 0.0], [0.0, 0.0, 12.817]], "sites_fractional": [["O", 0.7909, 0.6454, 0.7412], ["Ba", 0.897, 0.2559, 0.0376], ["Ba", 0.192, 0.6379, 0.326], ["Ba", 0.7078, 0.6933, 0.9751], ["Sc", 0.9238, 0.7668, 0.4253], ["O", 0.1391, 0.0852, 0.3654], ["Sc", 0.388, 0.8294, 0.3855], ["Ba", 0.2342, 0.9179, 0.0903], ["Ba", 0.3655, 0.5626, 0.0877], ["Sc", 0.6977, 0.1775, 0.3068], ["O", 0.9797, 0.8985, 0.3592], ["O", 0.8159, 0.8157, 0.5208], ["Ba", 0.7784, 0.9595, 0.0562], ["Ba", 0.6562, 0.4367, 0.0882], ["O", 0.8791, 0.2141, 0.8348], ["O", 0.0842, 0.5802, 0.1693], ["O", 0.9342, 0.6664, 0.9188], ["O", 0.5735, 0.2006, 0.4021], ["Ba", 0.9446, 0.1024, 0.278], ["O", 0.5759, 0.5507, 0.2524], ["Ba", 0.8752, 0.4814, 0.8471], ["Ba", 0.6345, 0.9556, 0.8202], ["O", 0.2274, 0.0091, 0.909], ["O", 0.3568, 0.195, 0.1774], ["O", 0.6813, 0.1151, 0.9367], ["Sc", 0.7223, 0.2237, 0.8332], ["O", 0.0078, 0.3983, 0.7243], ["Sc", 0.8812, 0.7547, 0.8034], ["O", 0.3302, 0.2567, 0.9063], ["Ba", 0.4948, 0.4252, 0.8678], ["O", 0.3257, 0.2544, 0.4558], ["O", 0.2183, 0.74, 0.6945], ["Ba", 0.5061, 0.7824, 0.1428], ["O", 0.0297, 0.4168, 0.9641], ["Sc", 0.4936, 0.6152, 0.3798], ["O", 0.1239, 0.9375, 0.559], ["O", 0.3351, 0.5488, 0.8522], ["Ba", 0.4356, 0.7353, 0.8805], ["Sc", 0.3377, 0.2912, 0.0579], ["Sc", 0.2658, 0.1343, 0.8318], ["O", 0.0726, 0.8444, 0.0235], ["Sc", 0.9913, 0.2468, 0.7357], ["Ba", 0.191, 0.4022, 0.8278], ["O", 0.584, 0.8545, 0.9736], ["Sc", 0.0961, 0.7956, 0.6242], ["O", 0.6866, 0.0549, 0.206], ["Ba", 0.4043, 0.0849, 0.3435], ["O", 0.6606, 0.1962, 0.6936], ["O", 0.4316, 0.7214, 0.4954], ["Ba", 0.7964, 0.2682, 0.5287], ["O", 0.6996, 0.3644, 0.894], ["O", 0.6329, 0.6903, 0.4027], ["Ba", 0.0219, 0.9934, 0.9046], ["O", 0.5445, 0.5907, 0.975], ["O", 0.0444, 0.7027, 0.5064], ["O", 0.3157, 0.7543, 0.0332], ["O", 0.3358, 0.1088, 0.6964], ["O", 0.7922, 0.5634, 0.1493], ["O", 0.4716, 0.9086, 0.2796], ["Ba", 0.3311, 0.9147, 0.6607], ["O", 0.1305, 0.1915, 0.7783], ["O", 0.8643, 0.4509, 0.4994], ["O", 0.0228, 0.3293, 0.186], ["O", 0.8572, 0.6576, 0.3421], ["O", 0.2394, 0.3992, 0.1061], ["Ba", 0.05, 0.4926, 0.5593], ["Ba", 0.587, 0.8194, 0.5636], ["Ba", 0.8918, 0.9983, 0.5618], ["Ba", 0.5, 0.166, 0.5873], ["O", 0.8265, 0.2627, 0.3238], ["Ba", 0.5536, 0.1382, 0.0813], ["Sc", 0.3037, 0.4042, 0.4888], ["O", 0.4326, 0.4878, 0.4543], ["Ba", 0.6846, 0.9111, 0.3373], ["O", 0.6339, 0.2708, 0.1941], ["Ba", 0.9483, 0.71, 0.1208], ["O", 0.3869, 0.6853, 0.2888], ["Ba", 0.1879, 0.2712, 0.285], ["Sc", 0.7165, 0.6468, 0.2619], ["O", 0.4617, 0.3762, 0.0578], ["Ba", 0.8975, 0.4469, 0.2999], ["O", 0.1831, 0.4448, 0.4013], ["Sc", 0.0888, 0.4402, 0.1012], ["O", 0.4385, 0.949, 0.4943], ["O", 0.9709, 0.1847, 0.5964], ["O", 0.4973, 0.8408, 0.7271], ["O", 0.8057, 0.87, 0.87], ["Ba", 0.7619, 0.6057, 0.5482], ["O", 0.9377, 0.0769, 0.0765], ["O", 0.0089, 0.824, 0.7452], ["O", 0.7822, 0.0686, 0.4198], ["Ba", 0.177, 0.1538, 0.5685], ["Ba", 0.1406, 0.7101, 0.899], ["Ba", 0.3529, 0.6064, 0.6504], ["O", 0.7171, 0.7785, 0.1788], ["Sc", 0.1251, 0.9375, 0.4022], ["O", 0.2378, 0.8497, 0.3497], ["O", 0.2506, 0.4392, 0.6276], ["Ba", 0.4907, 0.353, 0.2978]]}, "structure_after_r2scan": {"lattice_angstrom": [[12.792, -0.228, 0.064], [-0.228, 12.687, -0.105], [0.064, -0.105, 12.826]], "sites_fractional": [["O", 0.8834, 0.6258, 0.7062], ["Ba", 0.8624, 0.2344, 0.0833], ["Ba", 0.1913, 0.6496, 0.3389], ["Ba", 0.7063, 0.686, 0.0029], ["Sc", 0.9224, 0.7671, 0.4202], ["O", 0.1302, 0.074, 0.3661], ["Sc", 0.4088, 0.8444, 0.3806], ["Ba", 0.2564, 0.9234, 0.082], ["Ba", 0.3907, 0.5509, 0.1155], ["Sc", 0.7124, 0.189, 0.3197], ["O", 0.0029, 0.8599, 0.3218], ["O", 0.8175, 0.8396, 0.4996], ["Ba", 0.7724, 0.9566, 0.0596], ["Ba", 0.6586, 0.4246, 0.0907], ["O", 0.8946, 0.1733, 0.8607], ["O", 0.0876, 0.5974, 0.1822], ["O", 0.8856, 0.715, 0.9275], ["O", 0.6067, 0.2491, 0.4285], ["Ba", 0.9283, 0.0571, 0.2982], ["O", 0.5624, 0.55, 0.2516], ["Ba", 0.8969, 0.4958, 0.8684], ["Ba", 0.5987, 0.9615, 0.8228], ["O", 0.2436, 0.0151, 0.9081], ["O", 0.3228, 0.1652, 0.1583], ["O", 0.6809, 0.1116, 0.9599], ["Sc", 0.7418, 0.2034, 0.8492], ["O", 0.9998, 0.3849, 0.7461], ["Sc", 0.8662, 0.762, 0.7821], ["O", 0.3396, 0.262, 0.8992], ["Ba", 0.5058, 0.3992, 0.8689], ["O", 0.2959, 0.2652, 0.4128], ["O", 0.1961, 0.7418, 0.698], ["Ba", 0.503, 0.7965, 0.1353], ["O", 0.09, 0.5216, 0.9403], ["Sc", 0.4822, 0.6228, 0.3785], ["O", 0.1228, 0.941, 0.5634], ["O", 0.3797, 0.5241, 0.7959], ["Ba", 0.4442, 0.7024, 0.8736], ["Sc", 0.3312, 0.2808, 0.0558], ["Sc", 0.2804, 0.1345, 0.8202], ["O", 0.0865, 0.8523, 0.0319], ["Sc", 0.995, 0.2319, 0.7553], ["Ba", 0.2065, 0.405, 0.8116], ["O", 0.6039, 0.8591, 0.9806], ["Sc", 0.0779, 0.8066, 0.6335], ["O", 0.7125, 0.0585, 0.217], ["Ba", 0.3411, 0.0841, 0.334], ["O", 0.6903, 0.1461, 0.7111], ["O", 0.4266, 0.7305, 0.4917], ["Ba", 0.8125, 0.2625, 0.5381], ["O", 0.7239, 0.3533, 0.8956], ["O", 0.6287, 0.6781, 0.4149], ["Ba", 0.0377, 0.0077, 0.9199], ["O", 0.5445, 0.5672, 0.9838], ["O", 0.0454, 0.7194, 0.5023], ["O", 0.326, 0.7422, 0.0233], ["O", 0.3453, 0.1045, 0.6809], ["O", 0.7858, 0.567, 0.1548], ["O", 0.4651, 0.938, 0.2589], ["Ba", 0.3312, 0.9058, 0.6341], ["O", 0.1414, 0.1898, 0.7811], ["O", 0.866, 0.447, 0.4973], ["O", 0.0089, 0.3642, 0.1325], ["O", 0.8476, 0.6461, 0.3555], ["O", 0.24, 0.3974, 0.1051], ["Ba", 0.0301, 0.5088, 0.5886], ["Ba", 0.6004, 0.8051, 0.5817], ["Ba", 0.8491, 0.9954, 0.627], ["Ba", 0.5408, 0.1335, 0.5728], ["O", 0.8575, 0.2511, 0.3057], ["Ba", 0.5485, 0.1216, 0.1094], ["Sc", 0.2612, 0.4072, 0.4616], ["O", 0.3846, 0.5037, 0.4279], ["Ba", 0.6702, 0.9216, 0.355], ["O", 0.6394, 0.2654, 0.2046], ["Ba", 0.9593, 0.7359, 0.1369], ["O", 0.3939, 0.7061, 0.2845], ["Ba", 0.1427, 0.2696, 0.2567], ["Sc", 0.7097, 0.6444, 0.2705], ["O", 0.4638, 0.3529, 0.0761], ["Ba", 0.9216, 0.4589, 0.2995], ["O", 0.1366, 0.4472, 0.3838], ["Sc", 0.1054, 0.4756, 0.0851], ["O", 0.4886, 0.95, 0.4851], ["O", 0.9706, 0.1708, 0.6159], ["O", 0.4753, 0.8276, 0.7267], ["O", 0.7422, 0.8452, 0.7474], ["Ba", 0.7664, 0.595, 0.5426], ["O", 0.9434, 0.0667, 0.0995], ["O", 0.985, 0.8614, 0.7467], ["O", 0.7601, 0.0825, 0.4408], ["Ba", 0.1677, 0.1547, 0.5678], ["Ba", 0.1433, 0.7164, 0.9034], ["Ba", 0.3338, 0.6083, 0.6278], ["O", 0.71, 0.7811, 0.1944], ["Sc", 0.1216, 0.9263, 0.4083], ["O", 0.2613, 0.8798, 0.3776], ["O", 0.2199, 0.433, 0.6071], ["Ba", 0.4915, 0.351, 0.315]]}, "run_times": ["r²SCAN and HSE06 on the channel's crystal in our DFT code (4 atoms): 11 s on 16 vCPUs (Intel Xeon).", "melt and quench of the insulator on the channel with PET-MAD, 10 runs (276 atoms): 623 to 1,453 s each on 16 vCPUs (AMD EPYC, Intel Xeon).", "r²SCAN relaxation of the stack in our DFT code, 10 runs (366 atoms): 510 to 2,183 s each on 16 vCPUs (AMD EPYC, Intel Xeon).", "melt, quench and vibrations of the glass with PET-MAD, on its energy's gradient, 6 runs (99 atoms): 2,671 to 3,011 s each on 4 vCPUs (AMD EPYC).", "r²SCAN relaxation of the glass in our DFT code, 6 runs (99 atoms): 139 to 672 s each on 16 vCPUs (AMD EPYC, Intel Xeon).", "levels of the glass in our DFT code, once with HSE06 and twice with dielectric-dependent PBE0, 6 runs (99 atoms): 360 to 432 s each on 16 vCPUs (AMD EPYC)."]}